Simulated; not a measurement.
{"formula": "NH4CsF2", "space_group": "Pnma", "property": "band gap under pressure", "method": {"name": "r²SCAN, from cells of slightly less and more volume with the shape and atoms relaxed, at 0 K", "program": "dft", "known_error": "In our tests of r²SCAN on nine mostly stiff crystals without moments, the gap's dE/d ln V was on average 1.0 eV from the measured one and its dE/dP 7 meV per GPa, though a soft crystal's error per GPa can be many times that."}, "notes": ["The remaining notes are on the crystal's structure and ground state.", "The gap in r²SCAN is typically 20 to 30% too narrow, by our tests."], "structure": {"cell": {"a": 7.189, "b": 4.139, "c": 13.622}, "sites": [["Cs", "4c", 0.1084, 0.25, 0.1444], ["N", "4c", 0.3574, 0.25, 0.8934], ["H", "4c", 0.2658, 0.25, 0.8331], ["H", "4c", 0.4895, 0.25, 0.8639], ["H", "8d", 0.1698, 0.545, 0.4361], ["F", "4c", 0.1365, 0.25, 0.7398], ["F", "4c", 0.2593, 0.25, 0.4984]], "relaxed_in": "r²SCAN", "starting_structure": "a calculated one from the Materials Project"}, "values": {"gap_slope_with_pressure_meV_per_GPa": 146, "gap_slope_with_log_volume_eV": -2.57, "least_direct_gap_slope_with_log_volume_eV": -2.41, "hydrostatic_bulk_modulus_GPa": 17.6}, "ground_state": {"method": "r²SCAN", "program": "dft", "energy_above_hull_meV_per_atom": 0, "band_gap_eV": 6.46, "magnetic_order": "none"}, "notes_on_the_results": {"notes": ["With 2% less and more volume (steps of 0.02 in ln V), and the shape and atoms relaxed, the pressure changes by +0.40 and −0.31 GPa, which is a bulk modulus of 17.6 GPa. Each 1% of volume changes a by 0.48%, b by 0.20% and c by 0.32%.", "The r²SCAN gap changes by +53 meV when squeezed and by −50 meV when stretched, so dE/d ln V is −2.57 eV and dE/dP is 145.9 meV per GPa.", "The least direct gap changes by +50 meV when squeezed and by −46 meV when stretched, so its dE/d ln V is −2.41 eV and its dE/dP is 136.8 meV per GPa."]}, "run_times": {"this_property": ["r²SCAN relaxation in a fixed cell, 8 runs (32 atoms, 96 k-points): from 11 s (1 step) to 36 s (6 steps) on 16 vCPUs (AMD EPYC), summing to 3.2 min.", "r²SCAN single point with band energies, 3 runs (32 atoms, 24 k-points, bands at 40 k-points): 10 to 13 s each on 16 vCPUs (AMD EPYC), summing to 34 s.", "Together these used 61 vCPU-minutes."]}}